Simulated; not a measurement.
{"formula": "Na2AuInI6", "space_group": "R3", "property": "relaxed structure and formation energy", "method": {"name": "r²SCAN+rVV10", "program": "our DFT code"}, "notes": ["A learned potential took the relaxation's first steps, and DFT finished it. No distortion of lower symmetry was looked for, except any that an order of spins or orbitals brings, so the crystal may be unstable against one.", "The values with spin–orbit coupling rest on a further run, with no atom moved. All the others leave it out. In our tests on six compounds, our DFT code and VASP differed by 0.01 eV per atom on average in the coupling's effect on the formation energy.", "The hull is built from a list of measured and predicted phases of these elements, in the same method. Most of those were relaxed by a learned potential and then loosely by DFT, which in a few left the potential's cell as it was.", "In our tests the cohesive energies of 22 transition metals missed by 0.4 eV per atom on average, and a compound carries its elements' errors in proportion.", "A label such as Na1 counts that element's sites, in the structure's order.", "The formation energy is relative to bcc Na, fcc Au, fcc In and solid I₂.", "Our list of phases has no other structure of this formula, so none was compared.", "In our tests on compounds of Rh, Ir, Pd, Pt or Au with oxygen or a halogen, the gap in r²SCAN+rVV10 was typically 30 to 50% narrower than HSE06's, which may itself be too wide.", "With spin–orbit coupling a gap in r²SCAN+rVV10 is usually too narrow, so it needn't be nearer the real one than the gap without."], "structure": {"cell": {"a": 7.744, "c": 20.744}, "sites": [["Na", "3a", 0, 0, 0], ["Na", "3a", 0, 0, 0.4789], ["Au", "3a", 0, 0, 0.2164], ["In", "3a", 0, 0, 0.7946], ["I", "9b", 0.0041, 0.7006, 0.8889], ["I", "9b", 0.0383, 0.3382, 0.3882]], "relaxed_in": "r²SCAN+rVV10", "before_relaxation": {"source": "a calculated one from the Alexandria database", "space_group": "R3", "cell": {"a": 7.883, "c": 21.842}, "sites": [["Na", "3a", 0, 0, 0], ["Na", "3a", 0, 0, 0.4798], ["Au", "3a", 0, 0, 0.2153], ["In", "3a", 0, 0, 0.7948], ["I", "9b", 0.0096, 0.7067, 0.8873], ["I", "9b", 0.0387, 0.3401, 0.3922]]}}, "values": {"formation_energy_eV_per_atom": -0.787, "energy_above_hull_meV_per_atom": 55, "cohesive_energy_eV_per_atom": 2.53, "band_gap_eV": 1.46, "gap_is_direct": false, "least_direct_gap_eV": 1.48, "density_g_per_cm3": 5.17, "volume_Å3_per_atom": 35.91, "magnetic_order": "none", "formation_energy_with_spin_orbit_eV_per_atom": -0.769, "band_gap_with_spin_orbit_eV": 1.33, "least_direct_gap_with_spin_orbit_eV": 1.36, "dimensions_of_bonding": 3, "is_polar": true, "nearest_neighbours_Å": {"Au–I": 2.69, "In–I": 2.86, "Na–I": 3.08}, "neighbours": {"Na1": "6 I (3 at 3.08 and 3 at 3.28 Å) [NaI₆ octahedron, angles 76 to 107°]", "Na2": "6 I (3 at 3.12 and 3 at 3.16 Å) [NaI₆ octahedron, angles 82 to 97°]", "Au": "3 I at 2.69 Å [AuI₃ trigonal plane]", "In": "6 I (3 at 2.86 and 3 at 3.05 Å) [InI₆ octahedron, angles 83 to 95°]", "I1": "1 Au at 2.69 Å, 1 In at 3.05 Å and 2 Na at 3.16 and 3.28 Å", "I2": "1 In at 2.86 Å and 2 Na at 3.08 and 3.12 Å"}, "lowest_mixture_of_other_formulas": [{"formula": "InI3", "space_group": "C2/m", "share_of_atoms": 0.4, "formation_energy_eV_per_atom": -0.614, "structure_is_by_analogy": true}, {"formula": "NaI", "space_group": "Fm-3m", "share_of_atoms": 0.333, "formation_energy_eV_per_atom": -1.472, "structure_is_from": "the Materials Project"}, {"formula": "NaAuI4", "space_group": "P2_1/c", "share_of_atoms": 0.2, "formation_energy_eV_per_atom": -0.529, "structure_is_by_analogy": true}, {"formula": "Au", "share_of_atoms": 0.067}], "energy_above_that_mixture_meV_per_atom": 55}, "notes_on_the_results": {"notes": ["Through its 6 I, Na1 shares a face with 1 In, and corners with 6 Na (Na–I–Na 121 to 134°), 3 Au and 3 In. Through its 6 I, Na2 shares edges with 3 In, and corners with 6 Na (Na–I–Na 121 to 134°) and 3 Au. Through its 3 I, Au shares corners with 6 Na and 3 In. Through its 6 I, In shares a face with 1 Na, edges with 3 Na, and corners with 3 Na and 3 Au.", "No moments survive from a start with parallel spins.", "The band gap is indirect, from a point near k = (0, 0, 0.67) to Γ. At their nearest, the two edges' k-points lie 0.20 Å⁻¹ apart. The least direct gap lies at Γ. Here k is in the reciprocal axes of the conventional cell."], "on_the_method": {"known_error": "On compounds with a large volume per atom in our tests, it missed measured formation enthalpies by 0.06 eV per atom and volumes by 1.7% on average. Its competing phases and elements may have used any of our builds. Put on one zero, their energies agreed within 0.13 meV per atom in nine of ten, but about one magnetic run in fifty ended in another state."}}, "run_times": {"relaxation_and_ground_state": ["The learned potential PET-MAD, first guess at the structure, which DFT may not use (10 atoms): 16 s on 4 vCPUs (AMD EPYC).", "Our DFT code, r²SCAN+rVV10 single point, 2 runs (10 atoms): 8 s (16 k-points) and 32 s (3×3×3 k-mesh, spin-polarised) on 4 vCPUs (Intel Xeon).", "Our DFT code, r²SCAN+rVV10 relaxation (10 atoms, 3×3×3 k-mesh, 7 steps): 71 s on 4 vCPUs (Intel Xeon).", "Our DFT code, r²SCAN+rVV10 relaxation (10 atoms, 5×5×5 k-mesh, 2 steps): 11 s on 16 vCPUs (Intel Xeon).", "Our DFT code, r²SCAN+rVV10 single point with band energies (10 atoms, 3×3×3 k-mesh, bands at 53 k-points): 7 s on 16 vCPUs (AMD EPYC).", "Our DFT code, r²SCAN+rVV10 single point with band energies (10 atoms, 3×3×3 k-mesh, bands at 13 k-points): 24 s on 4 vCPUs (Intel Xeon).", "Our DFT code, r²SCAN+rVV10+SOC single point with band energies, 2 runs (10 atoms, 16 k-points): 12 s (bands at 7 k-points) and 24 s (with a search for the band edges over many further k-points) on 16 vCPUs (Intel Xeon).", "Together these used 24 vCPU-minutes."]}}